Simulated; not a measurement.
{"formula": "Mg3Pt4B3", "space_group": "I-43d", "property": "plasma frequency and Fermi velocity", "method": {"name": "r²SCAN", "program": "The DFT code and BoltzTraP2 26.3.1", "known_error": "In our tests on 28 metals, its plasma frequencies missed the measured ones by 13% in the median and were mostly too high, most of all in the magnets Fe and FeSn, at 1.7 and 2.6 times the measured."}, "notes": ["BoltzTraP2 interpolated the bands from 84 irreducible k-points. The sums over the Fermi surface are at 300 K, without spin–orbit coupling. The plasma frequency is Drude's, unscreened. All electrons are taken to have one mean free path λ, which isn't calculated. Correlations that make electrons heavier are left out."], "values": {"plasma_frequency_eV": 3.33, "rms_fermi_velocity_1e5_m_per_s": 6.59, "resistivity_times_mean_free_path_1e-16_ohm_m2": 30.6}, "structure": {"cell": {"a": 8.017}, "sites": [["Mg", "12a", 0.375, 0, 0.25], ["Pt", "16c", 0.0779, 0.0779, 0.0779], ["B", "12b", 0.875, 0, 0.25]], "relaxed_in": "r²SCAN", "starting_structure": "a calculated one from the Open Quantum Materials Database"}, "ground_state": {"method": "r²SCAN", "program": "dft", "energy_above_hull_meV_per_atom": 48, "magnetic_order": "none"}, "notes_on_the_results": {"notes": ["On their own k-mesh, these sums have 0.13 states per eV and atom at the Fermi level."]}, "run_times": {"this_property": ["r²SCAN single point with band energies (20 atoms, 6×6×6 k-mesh, bands at 20 k-points): 22 s on 4 vCPUs (AMD EPYC).", "r²SCAN single point with band energies, 4 runs (20 atoms, 6×6×6 k-mesh): from 17 s (bands at 47 k-points) to 84 s (bands at 320 k-points) on 16 vCPUs (Intel Xeon), summing to 3.2 min.", "BoltzTraP2, band interpolation and Boltzmann transport, 3 runs (20 atoms, 4 bands): from 4 s (20 irreducible k-points) to 5 s (84 irreducible k-points) on 4 vCPUs (Intel Xeon), summing to 14 s.", "Together these used 54 vCPU-minutes."]}}